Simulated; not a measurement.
{"formula": "BaAg2Sn2", "space_group": "I4/mmm", "property": "Mössbauer parameters", "of": {"nucleus": "119Sn"}, "method": {"name": "r²SCAN", "program": "dft", "known_error": "In our tests its isomer shifts missed 27 measured ones by 0.12 mm/s on average, and its splittings were typically a quarter off, and too large for tin(II)."}, "notes": ["The parameters are for atoms at rest. Velocities are for the γ ray of 23.87 keV. The splitting has the sign of eQVzz, for the excited level's tabulated quadrupole moment Q of −132 mb (Stone, IAEA, INDC(NDS)-0833, 2021).", "The isomer shift is against CaSnO₃ or SnO₂, from the density at the nucleus by a straight line that is fitted to the measured shifts of 27 sites. How well it ranks similar crystals hasn't been tested.", "Spin–orbit coupling is left out, which can move the gradients at and beside Sn. In our tests it moved some heavy elements' by next to nothing, and Bi's in Bi₂Se₃ by over half.", "The remaining notes are on the crystal's structure and ground state.", "A crystal with this formula and space group has been made, but this one began from another, predicted structure, and needn't have the same arrangement of atoms."], "structure": {"cell": {"a": 4.812, "c": 11.756}, "sites": [["Ba", "2a", 0, 0, 0], ["Ag", "4e", 0, 0, 0.3813], ["Sn", "4d", 0, 0.5, 0.25]], "relaxed_in": "r²SCAN", "starting_structure": "a calculated one from the Alexandria database"}, "values": {"sites": {"Sn": {"isomer_shift_mm_per_s": 2.29, "quadrupole_splitting_mm_per_s": 1.3, "Vzz_1e21_V_per_m2": -15.7, "asymmetry": 0, "Vzz_axis": "along c"}}}, "ground_state": {"method": "r²SCAN", "program": "dft", "energy_above_hull_meV_per_atom": 94, "magnetic_order": "none"}, "notes_on_the_results": {"notes": ["By Löwdin's projections, Sn's valence shell holds 1.57 s and 2.83 p electrons, of which the p orbital along the axis of Vzz holds 1.11 electrons, and the two across it 0.86 each on average. These counts move charge from anions to cations, so they compare only between sites with like neighbours, and to about 0.03 electron. In our tests such counts followed large changes of a gradient, but not always those of about 10%. In a few test crystals an s electron was worth about +3.6 mm/s of shift, and a p electron −0.4.", "The remaining notes are on the crystal's structure and ground state.", "The crystal lies 94 meV per atom above another structure of this formula, a measured one (COD 7209364) in space group I4/mmm too but with its atoms arranged differently."]}, "run_times": {"this_property": ["r²SCAN single point with electric field gradients, 2 runs (5 atoms): 48 s (1,600 k-points) and 74 s (3,087 k-points) on 4 vCPUs (Intel Xeon).", "r²SCAN single point (5 atoms, 600 k-points): 19 s on 4 vCPUs (Intel Xeon).", "Together these used 9.4 vCPU-minutes."]}}